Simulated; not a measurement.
{"formula": "Zr6Fe7", "space_group": "R-3m", "property": "relaxed structure and formation energy", "method": {"name": "r²SCAN", "program": "dft", "known_error": "On magnetic metals in our tests, it missed measured formation enthalpies by 0.08 eV per atom and volumes by 2% on average. Its competing phases and elements may have used any of our builds. Put on one zero, their energies agreed within 0.13 meV per atom in nine of ten, but about one magnetic run in fifty ended in another state."}, "notes": ["A learned potential took the relaxation's first steps, and DFT finished it. No distortion of lower symmetry was looked for, except any that an order of spins or orbitals brings, so the crystal may be unstable against one.", "The hull is built from a list of measured and predicted phases of these elements, in the same method. Most of those were relaxed by a learned potential and then loosely by DFT, which in a few left the potential's cell as it was.", "In our tests the cohesive energies of 22 transition metals missed by 0.4 eV per atom on average, and a compound carries its elements' errors in proportion.", "The states at the Fermi level are averaged over about 0.1 eV.", "A label such as Zr1 counts that element's sites, in the structure's order.", "The formation energy is relative to ω-Zr (lower in r²SCAN than its usual form) and ferromagnetic bcc Fe.", "Our list of phases has no other structure of this formula, so none was compared.", "r²SCAN puts the magnetic metals Cr, Fe and Co too low in energy beside many of their compounds, so one that has been made can seem unstable, most of all where that element is among its competing phases. In our tests, the formation energies of CoSb, Co₂P, Zr₂Co, HfCo₂, FeGe, FeSi and Cr₃Si lay about 0.1 to 0.2 eV per atom above measured ones, but those of Pt's alloys with Cr or Fe (CrPt₃, FePt, FePt₃ and Fe₃Pt) lay about as far below.", "r²SCAN can give a metal moments that are too large, or that the real one lacks, and can choose the wrong order."], "values": {"formation_energy_eV_per_atom": -0.098, "energy_above_hull_meV_per_atom": 63, "cohesive_energy_eV_per_atom": 5.24, "band_gap_eV": 0.0, "states_at_fermi_level_per_eV_per_atom": 0.63, "unenhanced_sommerfeld_coefficient_mJ_per_K2_per_mol_of_atoms": 1.5, "density_g_per_cm3": 7.31, "volume_Å3_per_atom": 16.4, "magnetic_order": "antiferromagnetic", "kind_of_order_is_decided_in_this_method": true, "net_moment_μB_per_formula_unit": 0.0, "dimensions_of_bonding": 3, "is_polar": false, "nearest_neighbours_Å": {"Fe–Fe": 2.52, "Zr–Zr": 2.81, "Zr–Fe": 2.86}, "neighbours": {"Zr1": "9 Zr (3 at 2.93, 3 at 3.22 and 3 at 3.27 Å) and 6 Fe (3 at 3.05 and 3 at 3.14 Å)", "Zr2": "12 Fe (3 at 2.93, 3 at 2.96 and 6 at 3.01 Å) and 4 Zr (1 at 2.95 and 3 at 3.06 Å)", "Zr3": "8 Zr at 2.81 to 3.27 Å and 6 Fe at 2.86 Å", "Fe1": "6 Fe at 2.53 Å and 6 Zr at 2.96 Å [icosahedron]", "Fe2": "5 Fe (2 at 2.52, 1 at 2.53 and 2 at 2.55 Å) and 7 Zr at 2.86 to 3.14 Å [icosahedron]"}, "lowest_mixture_of_other_formulas": [{"formula": "ZrFe2", "space_group": "Fd-3m", "share_of_atoms": 0.808, "formation_energy_eV_per_atom": -0.199, "structure_is_from": "the Materials Project"}, {"formula": "Zr", "share_of_atoms": 0.192}], "energy_above_that_mixture_meV_per_atom": 63}, "structure": {"cell": {"a": 5.063, "c": 28.819}, "sites": [["Zr", "6c", 0, 0, 0.1687], ["Zr", "6c", 0, 0, 0.349], ["Zr", "6c", 0, 0, 0.4512], ["Fe", "3a", 0, 0, 0], ["Fe", "18h", 0.1657, 0.8343, 0.9279]], "relaxed_in": "r²SCAN", "before_relaxation": {"source": "a calculated one from the Alexandria database", "space_group": "R-3m", "cell": {"a": 5.035, "c": 28.483}, "sites": [["Zr", "6c", 0, 0, 0.1668], ["Zr", "6c", 0, 0, 0.348], ["Zr", "6c", 0, 0, 0.4499], ["Fe", "3a", 0, 0, 0], ["Fe", "18h", 0.1662, 0.8338, 0.9282]]}}, "notes_on_the_results": {"notes": ["The relaxed crystal is itself among the listed phases, one from Alexandria."]}, "run_times": {"relaxation_and_ground_state": ["The learned potential PET-OMat, first guess at the structure, which DFT may not use (13 atoms): 9 s on 4 vCPUs (AMD EPYC).", "r²SCAN single point, 3 runs (13 atoms, spin-polarised): from 31 s (49 k-points) to 75 s (196 k-points, light settings) on 4 vCPUs (Intel Xeon), summing to 2.9 min.", "r²SCAN single point (26 atoms, 98 k-points, spin-polarised, light settings): 60 s on 16 vCPUs (Intel Xeon).", "r²SCAN relaxation, 3 runs (spin-polarised): from 11 s (13 atoms, 242 k-points, 7 steps) to 29 s (13 atoms, 242 k-points, 6 steps) on 16 vCPUs, summing to 65 s.", "r²SCAN single point, 4 runs (13 atoms, light settings): from 17 s (196 k-points) to 41 s (196 k-points, spin-polarised) on 4 vCPUs (Intel Xeon), summing to 1.9 min.", "r²SCAN single point, 19 runs (spin-polarised): from 6 s (13 atoms, 256 k-points, light settings) to 73 s (52 atoms, 64 k-points, light settings) on 16 vCPUs, summing to 8.0 min.", "r²SCAN single point with band energies (26 atoms, 200 k-points, bands at 88 k-points, spin-polarised): 82 s on 16 vCPUs (Intel Xeon).", "Together these used 3.4 vCPU-hours."]}}